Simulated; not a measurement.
{"formula": "V5O6(BO3)", "space_group": "Cmc2_1", "property": "refractive index and optical absorption", "method": {"name": "r²SCAN+U by independent particles, moved to HSE06's gap, without excitons, local fields, phonons or spin–orbit coupling", "program": "dft", "known_error": "We have no test on magnets, and in our tests on 54 other crystals with direct gaps over 1.2 eV, it missed the refractive index measured below the gap by 3% on average."}, "notes": ["The onsets share the error of HSE06's gap. In our tests on seven magnetic oxides of Ti or V, HSE06's gap was 0.9 to 2.2 eV wider than the measured one.", "The remaining notes are on the crystal's structure and ground state.", "In our tests on oxides, the gap in r²SCAN with a U missed measured ones by 0.5 eV on average, and was about as often too wide as too narrow.", "r²SCAN+U can choose the wrong magnetic order, or give one to a crystal that really has none."], "caution": "Some of these results are doubtful; see the notes after them.", "values": {"refractive_index_at_long_wavelengths": 2.0, "electronic_permittivity": 4.02, "refractive_index_at_589_nm": 2.12, "refractive_index_at_589_nm_by_polarisation": {"along a": 2.15, "along b": 2.14, "along c": 2.07}, "birefringence_at_long_wavelengths": 0.053, "birefringence_at_589_nm": 0.078, "abbe_number": null, "onset_of_direct_absorption_at_1_per_μm_eV": 2.65, "onset_above_band_gap_eV": 0.03, "onset_of_direct_absorption_at_10_per_μm_eV": 2.74, "direct_absorption_at_589_nm_per_μm": 0, "efficiency_of_an_ideal_solar_cell_0.5_μm_thick_by_direct_absorption_percent": 9.5}, "structure": {"cell": {"a": 6.021, "b": 15.772, "c": 8.188}, "sites": [["V", "4a", 0, 0.0563, 0], ["V", "4a", 0, 0.1979, 0.3678], ["V", "4a", 0, 0.2431, 0.0237], ["V", "8b", 0.2471, 0.3868, 0.2007], ["B", "4a", 0, 0.4878, 0.4674], ["O", "4a", 0, 0.0476, 0.6203], ["O", "4a", 0, 0.1424, 0.158], ["O", "4a", 0, 0.1658, 0.8382], ["O", "4a", 0, 0.3068, 0.261], ["O", "4a", 0, 0.4552, 0.0895], ["O", "8b", 0.1988, 0.4561, 0.4053], ["O", "8b", 0.2403, 0.1909, 0.5057]], "relaxed_in": "r²SCAN+U (U = 1 eV on V)", "starting_structure": "a calculated one from the Materials Project"}, "ground_state": {"method": "r²SCAN+U", "program": "dft", "energy_above_hull_meV_per_atom": 83, "magnetic_order": "antiferromagnetic"}, "notes_on_the_results": {"notes": ["Every transition is moved up by 1.50 eV, which makes the least direct gap 2.65 eV, as in HSE06. The band gap in HSE06 is 2.62 eV, and without phonons nothing is absorbed between the two.", "The transition across r²SCAN+U's least direct gap is forbidden or nearly so: its Kane energy 2|p|²/m is under 0.01 eV. No transition at that point up to 3.0 eV higher has a mean Kane energy of 1 eV. But absorption is strong just above that gap, so the transition across the least direct gap doesn't describe the edge.", "The polarisations' onsets lie close together: their spread, from where one reaches 1 per μm to where all do, is 0.03 eV.", "Up to 10 eV, the mean ε₂, smoothed by 0.1 eV, has peaks of 1.6 at 3.1 eV, 1.8 at 3.8 eV, 2.0 at 4.4 eV and 4.8 at 8.8 eV.", "The mean index rises by 0.1766 from 656 to 486 nm, for an Abbe number of 6.4, which doesn't count, since the crystal absorbs at or near those wavelengths.", "Sunlight (AM1.5G) offers 4.8 mA/cm² above the band gap of 2.62 eV, of which a film 500 nm thick on a mirror, with no reflection at its front, absorbs 4.4. With only the radiative loss of a perfect absorber with that gap, a film's efficiency would be 9.5%. That is as uncertain as the absorption near the edge.", "The shift exceeds the gap that it corrects, so the strength of the absorption near the edge is uncertain. Where that absorption is strong, the index is uncertain too, even at long wavelengths. In a magnet one shift for all transitions is crude, and those within an ion's own shell, which colour many such crystals, are missing. Its magnetic order, with its orbitals, has less symmetry than the given structure, and so adds to any difference between polarisations. Domains, or warmth, would average that part out.", "The order of its spins splits polarisations that the given structure makes alike, so the spread of the onsets is unsure, and the birefringence may owe something to that order.", "The remaining notes are on the crystal's structure and ground state.", "In its magnetic order, a distortion shifts atoms by up to 0.01 Å, which is averaged out in the structure that is given."]}, "run_times": {"this_property": ["HSE06 single point with band energies (60 atoms, 8 k-points, bands at 5 k-points, spin-polarised): 4.8 min on 32 vCPUs (AMD EPYC).", "r²SCAN+U single point with independent-particle optics (60 atoms, 72 k-points, 514 bands, k·p interpolation between the k-points, spin-polarised): 8.4 min on 16 vCPUs (AMD EPYC).", "r²SCAN+U single point with independent-particle optics (60 atoms, 72 k-points, 1 k-point for the optics, 175 empty bands, spin-polarised): 20 min on 16 vCPUs (Intel Xeon).", "Together these used 10 vCPU-hours."]}}